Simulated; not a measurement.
{"formula": "NaNp2F8", "space_group": "P-1", "property": "relaxed structure and formation energy", "method": {"name": "r²SCAN", "program": "dft", "known_error": "On compounds of Pa to Cm in our tests, with or without rVV10, it missed over 50 measured formation enthalpies by 0.07 to 0.08 eV per atom and 147 volumes by 2.2% on average."}, "notes": ["A learned potential took the relaxation's first steps, and DFT finished it. No distortion of lower symmetry was looked for, except any that an order of spins or orbitals brings, so the crystal may be unstable against one.", "The values with spin–orbit coupling rest on a further run, with no atom moved and the spins started along c. All the others leave it out. With Pa to Cm we haven't tested the coupling's effect on the formation energy against measurement, and it can differ much between functionals and between programs.", "The hull is built from a list of measured and predicted phases of these elements, in the same method. Most of those were relaxed by a learned potential and then loosely by DFT, which in a few left the potential's cell as it was.", "In our tests the cohesive energies of Th to Cm missed by up to 1 eV per atom.", "The states at the Fermi level are averaged over about 0.1 eV.", "A label such as F1 counts that element's sites, in the structure's order.", "The formation energy is relative to bcc Na, α-Np and F₂ molecules.", "Our list of phases has no other structure of this formula, so none was compared.", "A partly filled 5f shell has several states in r²SCAN, and a calculation can end in one that is up to 0.1 eV per atom above the lowest, with another gap and another ranking of the magnetic orders. An order of the 5f electrons can distort a crystal far more here than it really does: in our tests it strained a cubic one by 3.5%.", "The moments on neptunium are the spins alone, without the orbital moment, which opposes the spin and is usually as large or larger. The real moments on neptunium, and their order, may be quite different, or they may vanish.", "Neptunium has no stable isotope, so this crystal is radioactive.", "r²SCAN can give a metal moments that are too large, or that the real one lacks, and can choose the wrong order."], "caution": "Some of these results are doubtful; see the notes after them.", "values": {"formation_energy_eV_per_atom": -3.9, "energy_above_hull_meV_per_atom": 23, "cohesive_energy_eV_per_atom": 5.43, "band_gap_eV": 0.0, "states_at_fermi_level_per_eV_per_atom": 0.73, "unenhanced_sommerfeld_coefficient_mJ_per_K2_per_mol_of_atoms": 1.73, "density_g_per_cm3": 6.95, "volume_Å3_per_atom": 14.11, "magnetic_order": "ferromagnetic", "kind_of_order_is_decided_in_this_method": false, "net_moment_μB_per_formula_unit": 7.0, "formation_energy_with_spin_orbit_eV_per_atom": -3.878, "band_gap_with_spin_orbit_eV": 0.0, "states_at_fermi_level_with_spin_orbit_per_eV_per_atom": 0.74, "dimensions_of_bonding": 3, "is_polar": false, "nearest_neighbours_Å": {"Np–F": 2.28, "Na–F": 2.31}, "neighbours": {"Na": "6 F (2 at 2.31, 2 at 2.34 and 2 at 2.38 Å)", "Np": "9 F at 2.28 to 2.46 Å", "F1": "2 Np at 2.33 and 2.36 Å and 1 Na at 2.34 Å", "F2": "3 Np (1 at 2.41, 1 at 2.45 and 1 at 2.46 Å)", "F3": "2 Np at 2.28 and 2.43 Å and 1 Na at 2.31 Å", "F4": "2 Np at 2.28 and 2.44 Å and 1 Na at 2.38 Å"}, "shortest_distances_of_other_pairs_Å": {"Na–Np": 3.58, "Np–Np": 3.95}, "lowest_mixture_of_other_formulas": [{"formula": "NpF3", "space_group": "P6_3cm", "share_of_atoms": 0.364, "formation_energy_eV_per_atom": -4.219, "structure_is_by_analogy": true}, {"formula": "NaNp2F9", "space_group": "Cc", "share_of_atoms": 0.364, "formation_energy_eV_per_atom": -3.867, "structure_is_by_analogy": true}, {"formula": "Na2NpF6", "space_group": "Immm", "share_of_atoms": 0.273, "formation_energy_eV_per_atom": -3.605, "structure_is_from": "our own calculations"}], "energy_above_that_mixture_meV_per_atom": 23}, "structure": {"cell": {"a": 4.104, "b": 6.486, "c": 6.675, "alpha": 67.52, "beta": 72.37, "gamma": 76.85}, "sites": [["Na", "1a", 0, 0, 0], ["Np", "2i", 0.4099, 0.3226, 0.3216], ["F", "2i", 0.0066, 0.201, 0.225], ["F", "2i", 0.1929, 0.5108, 0.6018], ["F", "2i", 0.385, 0.6751, 0.0612], ["F", "2i", 0.4433, 0.0673, 0.6655]], "relaxed_in": "r²SCAN", "before_relaxation": {"source": "a calculated one from the Alexandria database", "space_group": "C2/m", "cell": {"a": 11.237, "b": 7.389, "c": 4.129, "beta": 109.62}, "sites": [["Na", "2a", 0, 0, 0], ["Np", "4i", 0.3216, 0, 0.581], ["F", "4i", 0.2119, 0, 0.9748], ["F", "4i", 0.4412, 0, 0.1941], ["F", "8j", 0.1332, 0.2002, 0.3918]]}}, "notes_on_the_results": {"notes": ["The crystal's relaxation began in space group C2/m with 11 atoms in the primitive cell, and didn't keep that symmetry.", "Through its 6 F, Na shares faces with 2 Np, and corners with 6 Np. Through its 9 F, Np shares a face with 1 Na, edges with 6 Np, and corners with 3 Na.", "The NaNp₂F₉ in the mixture lies 4 meV per atom below a measured form, which is in space group Pnma (COD 2106862).", "The magnetic order is undecided, since the lowest states are too close to rank with confidence.", "Its Fermi level lies about 0.1 eV above a gap of about 0.4 eV, with 1 electron between them for every 11 atoms, and about 0.1 eV below a gap of about 1.1 eV, with 1 hole between them for every 11 atoms. r²SCAN puts the filled 5f levels of neptunium too high and the empty ones too low, which can close a gap, and then makes its magnetic order unreliable. Such salts are usually insulators, so the real crystal may well have a gap."]}, "run_times": {"relaxation_and_ground_state": ["The learned potential PET-OMat, first guess at the structure, which DFT may not use (11 atoms): 10 s on 4 vCPUs (AMD EPYC).", "r²SCAN single point (11 atoms, 60 k-points, spin-polarised): 29 s on 4 vCPUs (AMD EPYC).", "r²SCAN single point, 21 runs (spin-polarised): from 17 s (22 atoms, 96 k-points, light settings) to 3.6 min (22 atoms, 300 k-points) on 16 vCPUs, summing to 22 min.", "r²SCAN relaxation, 3 runs (spin-polarised): from 1.7 min (11 atoms, 288 k-points, 7 steps) to 33 min (22 atoms, 300 k-points, 9 steps) on 16 vCPUs (AMD EPYC), summing to 43 min.", "r²SCAN relaxation (22 atoms, 144 k-points, spin-polarised, 14 steps): 31 min on 32 vCPUs (AMD EPYC).", "r²SCAN relaxation, with its SCF unconverged (22 atoms, 144 k-points, spin-polarised): 4.6 min on 16 vCPUs (AMD EPYC).", "r²SCAN single point with band energies, 3 runs (11 atoms, 640 k-points, spin-polarised): from 1.9 min (bands at 22 k-points) to 2.1 min (bands at 377 k-points) on 16 vCPUs (AMD EPYC), summing to 6.0 min.", "r²SCAN single point with density of states (11 atoms, 140 k-points, 1,120-point k-mesh for the density of states, spin-polarised): 34 s on 16 vCPUs (AMD EPYC).", "r²SCAN+SOC single point with density of states (11 atoms, 140 k-points, 1,120-point k-mesh for the density of states): 3.5 min on 16 vCPUs (AMD EPYC).", "Together these used 38 vCPU-hours."]}}